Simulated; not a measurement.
{"material": "amorphous Si₆₀La₃₀P₁₀ oxide", "family": "silicate glasses and oxynitrides", "design": {"base": "Si", "second": "P", "second_percent": 10, "third": "La", "third_percent": 30, "fourth": null, "fourth_percent": 0, "nitrogen": 0}, "nominal_atomic_percent": {"La": 10.34, "O": 65.52, "P": 3.45, "Si": 20.69}, "method": "One cell of this glass, which learned potentials quenched from the melt and DFT then relaxed. One cell's values scatter about the glass's. Springs kept the hot anions from pairing. So fast a quench leaves more disorder than a real glass has, and the composition may really crystallise or unmix. VASP then calculated the cells in r²SCAN+rVV10 at one k-point, without spin. A cell counts as relaxed if no force is over 0.15 eV/Å. A learned potential proposes how the ions follow a strain or a field, and directions in which it slides are pinned. That can leave one cell's modulus a fifth too high. The moduli are Voigt's averages, an upper bound. Neighbours are counted within 1.32 times the cation's usual distance to its three nearest anions, and their means are over the cations. The mean bond length averages each kind of bond's median. The formation energy is from the elements' crystals and molecules, whose runs had their own cutoff and k-meshes, with no correction. The electrons' responses are plain r²SCAN's. The spectrum is of independent electrons on a finer mesh, with the empty bands raised by HSE06's shift. Tauc's line is fitted where α is 30,000 to 200,000 per cm, and no gap is given where it ends well below the cells' lowest transitions. The index is at 633 nm, from ε∞ in a finite field, with that spectrum's dispersion.", "check_against_measurements": {"summary": "Against measurements on dense films and bulk glasses of oxides and oxynitrides, this method's mean error, and its root-mean-square error in a change, were: density 1% low and 5% (45 cases); Young's modulus 18% low and 21% (29 cases); index 1% high and 3% (34 cases); dielectric constant κ 3% low and 37% (76 cases); Tauc gap 13% low and 23% (31 cases, and 1 with no value). Over amorphous materials of all sorts, they were 1% high and 2% for 50 bond lengths, and 1% high and 13% for 53 coordination numbers. No formation energy or thermal conductivity was compared.", "properties": {"density": {"bar": "met", "least_change_taken_as_resolved": "12%"}, "Young's modulus": {"bar": "missed, with an error in a change of 21% (23% among films), against a bar of 11% and 64% for predicting no change", "least_change_taken_as_resolved": "26%"}, "refractive index": {"bar": "missed, with an error in a change of 4.1% among films, against a bar of 3.5% and 19% for predicting no change", "least_change_taken_as_resolved": "7%"}, "dielectric constant κ": {"bar": "missed, with an error in a change of 37% (45% among films), against a bar of 15% and 90% for predicting no change", "least_change_taken_as_resolved": "57%"}, "Tauc gap": {"bar": "missed, with an error in a change of 23%, against a bar of 9% and 39% for predicting no change", "least_change_taken_as_resolved": "26%"}, "mean bond length": {"bar": "missed, with an error in a change of 2.7% among films, against a bar of 2% and 22% for predicting no change", "least_change_taken_as_resolved": "4%"}, "mean coordination number": {"bar": "missed, with an error in a change of 13% (15% among films), against a bar of 10% and 69% for predicting no change", "least_change_taken_as_resolved": "17%"}}}, "known_limit": "In the comparison with measurements, five of nine films with much La or Zr had a calculated κ of 1.6 to 1.8 times the measured one, though two of LaLuO₃ had a third too little. So a rise in κ that comes from adding either may not be real.", "atoms_in_the_cell": {"La": 11, "O": 66, "P": 3, "Si": 21}, "density_g_per_cm3": 3.839, "youngs_modulus_gpa": 64.038, "mean_coordination": 4.914, "mean_bond_length_angstrom": 2.018, "formation_energy_ev_per_atom": -3.196, "bulk_modulus_gpa": 49.657, "shear_modulus_gpa": 24.916, "failures": [], "structure_from_the_learned_potential": {"cubic_cell_side_angstrom": 11.257, "positions_angstrom": {"La": [[5.82, 1.655, 8.762], [1.282, 8.934, 10.971], [4.846, 6.016, 6.744], [1.978, 7.016, 3.742], [5.186, 2.443, 4.872], [1.193, 0.842, 7.679], [6.509, 5.373, 3.253], [0.509, 3.652, 10.078], [1.382, 2.474, 4.057], [4.028, 11.11, 2.402], [8.31, 8.266, 5.324]], "O": [[8.752, 1.289, 3.59], [2.491, 7.587, 7.747], [5.569, 7.555, 0.663], [0.992, 6.412, 5.839], [1.547, 4.739, 0.479], [3.894, 5.746, 1.6], [10.911, 2.715, 7.555], [6.23, 7.686, 4.053], [4.558, 3.466, 7.437], [6.116, 0.737, 3.53], [10.016, 10.883, 8.345], [3.889, 7.416, 5.172], [10.103, 6.383, 10.791], [4.838, 5.736, 10.356], [7.197, 6.296, 6.599], [6.304, 8.259, 9.431], [7.866, 10.227, 4.491], [5.787, 9.195, 7.009], [2.381, 2.629, 6.194], [2.775, 10.576, 0.203], [3.298, 10.101, 6.89], [10.353, 8.84, 6.512], [7.646, 3.384, 4.42], [8.985, 6.267, 8.475], [10.37, 8.416, 9.212], [2.264, 2.748, 8.767], [4.801, 9.906, 4.748], [5.855, 3.369, 10.746], [6.725, 10.859, 8.892], [8.588, 4.046, 7.234], [8.977, 5.617, 1.807], [5.252, 0.608, 6.567], [7.477, 5.501, 11.097], [5.29, 10.023, 11.184], [2.254, 4.425, 3.05], [4.004, 0.558, 9.398], [0.772, 8.386, 1.976], [9.611, 3.844, 11.03], [2.885, 7.427, 11.143], [2.52, 5.062, 7.52], [11.097, 1.322, 9.913], [8.802, 0.142, 10.719], [1.465, 0.072, 3.055], [10.103, 9.774, 1.018], [7.756, 9.019, 0.153], [8.843, 1.85, 5.998], [10.677, 10.029, 3.662], [8.786, 6.059, 4.19], [5.15, 4.82, 4.92], [8.223, 8.999, 7.801], [3.682, 9.241, 9.352], [1.611, 9.291, 4.607], [5.853, 3.497, 2.159], [0.604, 0.278, 5.359], [3.545, 3.223, 0.915], [1.331, 9.865, 8.581], [6.67, 4.883, 8.713], [3.893, 8.539, 2.804], [7.856, 10.89, 1.906], [3.502, 1.71, 3.658], [10.224, 3.14, 4.304], [9.529, 7.88, 2.796], [5.15, 1.196, 0.796], [0.38, 6.148, 8.592], [8.695, 1.833, 8.668], [11.132, 5.922, 3.1]], "P": [[8.883, 2.512, 4.535], [9.714, 6.297, 3.023], [0.858, 10.529, 4.22]], "Si": [[4.818, 10.355, 6.303], [7.88, 5.391, 7.708], [6.739, 9.395, 8.334], [2.744, 4.506, 1.521], [6.221, 8.716, 11.001], [9.345, 2.631, 7.356], [7.577, 0.123, 3.437], [8.595, 10.317, 0.635], [10.642, 9.037, 2.372], [4.213, 6.692, 0.305], [3.962, 10.544, 10.355], [5.117, 2.763, 0.942], [2.684, 9.174, 8.071], [9.063, 5.252, 0.188], [4.754, 8.351, 4.142], [2.938, 3.444, 7.479], [6.214, 4.889, 10.279], [9.843, 9.325, 7.908], [9.657, 0.757, 9.499], [10.272, 6.802, 9.23], [1.486, 6.344, 7.317]]}}, "structure_relaxed_by_dft": {"cubic_cell_side_angstrom": 11.221, "positions_angstrom": {"La": [[5.802, 1.66, 8.726], [1.257, 8.903, 10.96], [4.844, 6.016, 6.745], [1.969, 6.982, 3.755], [5.085, 2.463, 4.82], [1.25, 0.807, 7.682], [6.488, 5.374, 3.225], [0.565, 3.615, 10.088], [1.319, 2.475, 4.068], [3.958, 11.062, 2.388], [8.32, 8.252, 5.294]], "O": [[8.683, 1.296, 3.578], [2.51, 7.545, 7.705], [5.548, 7.514, 0.644], [0.987, 6.333, 5.828], [1.487, 4.753, 0.554], [3.863, 5.743, 1.594], [10.936, 2.696, 7.519], [6.224, 7.677, 4.009], [4.578, 3.477, 7.42], [6.042, 0.749, 3.491], [10.016, 10.872, 8.309], [3.886, 7.41, 5.167], [10.061, 6.41, 10.809], [4.812, 5.696, 10.302], [7.192, 6.312, 6.583], [6.309, 8.214, 9.376], [7.784, 10.213, 4.51], [5.774, 9.173, 6.97], [2.428, 2.62, 6.162], [2.769, 10.539, 0.19], [3.286, 10.085, 6.869], [10.366, 8.783, 6.505], [7.573, 3.37, 4.439], [8.943, 6.282, 8.498], [10.339, 8.423, 9.22], [2.301, 2.719, 8.748], [4.771, 9.888, 4.71], [5.847, 3.343, 10.699], [6.714, 10.83, 8.869], [8.648, 4.081, 7.195], [8.962, 5.515, 1.815], [5.238, 0.632, 6.526], [7.443, 5.491, 11.076], [5.293, 9.982, 11.142], [2.281, 4.396, 3.086], [3.977, 0.551, 9.336], [0.778, 8.349, 2.001], [9.588, 3.852, 10.902], [2.851, 7.376, 11.043], [2.519, 5.037, 7.536], [11.101, 1.312, 9.901], [8.795, 0.155, 10.694], [1.354, 0.073, 3.055], [10.081, 9.757, 1.038], [7.755, 8.971, 0.143], [8.842, 1.858, 5.98], [10.604, 9.923, 3.714], [8.763, 6.026, 4.183], [5.115, 4.835, 4.894], [8.224, 8.992, 7.756], [3.712, 9.199, 9.31], [1.62, 9.281, 4.615], [5.793, 3.5, 2.142], [0.568, 0.266, 5.383], [3.51, 3.239, 0.86], [1.337, 9.804, 8.573], [6.677, 4.847, 8.67], [3.873, 8.498, 2.775], [7.81, 10.831, 1.909], [3.414, 1.705, 3.585], [10.147, 3.161, 4.246], [9.483, 7.806, 2.732], [5.084, 1.179, 0.762], [0.38, 6.15, 8.59], [8.695, 1.856, 8.642], [11.106, 5.887, 3.097]], "P": [[8.822, 2.515, 4.519], [9.684, 6.232, 3.011], [0.813, 10.483, 4.243]], "Si": [[4.806, 10.335, 6.267], [7.886, 5.394, 7.681], [6.737, 9.369, 8.29], [2.729, 4.496, 1.541], [6.218, 8.669, 10.95], [9.364, 2.644, 7.33], [7.507, 0.127, 3.428], [8.568, 10.284, 0.635], [10.595, 8.983, 2.379], [4.184, 6.666, 0.278], [3.969, 10.508, 10.312], [5.08, 2.749, 0.915], [2.696, 9.127, 8.046], [9.034, 5.236, 0.179], [4.742, 8.329, 4.115], [2.957, 3.434, 7.463], [6.2, 4.867, 10.231], [9.843, 9.31, 7.886], [9.65, 0.772, 9.474], [10.238, 6.804, 9.24], [1.482, 6.308, 7.312]]}}, "run_times": ["melt and quench on the learned potential PET-MAD-S 1.6 (with VASP's single points, to correct its pressure), 6 runs (101 to 102 atoms): 3,888 to 6,560 s each on 4 vCPUs (AMD EPYC, Intel Xeon).", "r²SCAN+rVV10 relaxation in VASP, 6 runs (101 to 102 atoms): 327 to 7,518 s each on 16 vCPUs (AMD EPYC, Intel Xeon).", "r²SCAN response to a field in VASP, 4 runs (101 to 102 atoms): 1,160 to 4,040 s each on 16 vCPUs (AMD EPYC, Intel Xeon).", "r²SCAN response to a field in VASP (again, by damped steps, as the Born charges had missed their sum rule), 2 runs (101 to 102 atoms): 2,449 to 3,713 s each on 16 vCPUs (AMD EPYC).", "r²SCAN+rVV10 force constants in VASP, 4 runs (101 to 102 atoms): 761 to 1,357 s each on 16 vCPUs (AMD EPYC).", "r²SCAN+rVV10 elastic constants in VASP, 6 runs (101 to 102 atoms): 1,051 to 1,710 s each on 16 vCPUs (AMD EPYC, Intel Xeon).", "HSE06 levels in VASP, 4 runs (101 to 102 atoms): 239 to 357 s each on 16 vCPUs (AMD EPYC).", "r²SCAN optical spectrum in VASP, 4 runs (101 to 102 atoms): 997 to 1,243 s each on 16 vCPUs (AMD EPYC)."]}